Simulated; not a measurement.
{"formula": "KTcBr5", "space_group": "P-1", "property": "refractive index and optical absorption", "method": {"name": "r²SCAN+rVV10 by independent particles, moved to HSE06's gap, without excitons, local fields, phonons or spin–orbit coupling", "program": "dft", "known_error": "We have no test on magnets, and in our tests on 54 other crystals with direct gaps over 1.2 eV, it missed the refractive index measured below the gap by 3% on average."}, "notes": ["In a magnet one shift for all transitions is crude, and those within an ion's own shell, which colour many such crystals, are missing.", "The onsets share the error of HSE06's gap. In our one test on a magnet of a 4d or 5d metal HSE06's gap was about 2 eV wider than the measured one, and in 44 magnetic insulators of 3d metals it missed by 0.7 eV on average.", "The remaining notes are on the crystal's structure and ground state.", "Without a U, the gap in r²SCAN+rVV10 of a compound with moments on an open d shell can be several times too narrow.", "r²SCAN+rVV10 can choose the wrong magnetic order, or give one to a crystal that really has none."], "caution": "Some of these results are doubtful; see the notes after them.", "values": {"refractive_index_at_long_wavelengths": 2.31, "electronic_permittivity": 5.32, "refractive_index_at_589_nm": 2.77, "refractive_index_at_589_nm_by_polarisation": {"at 44° from b": 2.66, "at 39° from a": 2.71, "at 51° from c": 2.93}, "birefringence_at_long_wavelengths": 0.044, "birefringence_at_589_nm": 0.261, "abbe_number": null, "onset_of_direct_absorption_at_1_per_μm_eV": 2.12, "onset_above_band_gap_eV": 0.32, "onset_of_direct_absorption_at_10_per_μm_eV": 2.47, "direct_absorption_at_589_nm_per_μm": 0.89, "efficiency_of_an_ideal_solar_cell_0.5_μm_thick_by_direct_absorption_percent": 18.4}, "structure": {"cell": {"a": 6.958, "b": 7.244, "c": 9.367, "alpha": 77.09, "beta": 69.25, "gamma": 72.39}, "sites": [["K", "2i", 0.155, 0.5396, 0.7277], ["Tc", "1a", 0, 0, 0], ["Tc", "1f", 0.5, 0, 0.5], ["Br", "2i", 0.1297, 0.0383, 0.7026], ["Br", "2i", 0.2448, 0.1779, 0.0144], ["Br", "2i", 0.2613, 0.6825, 0.0253], ["Br", "2i", 0.3355, 0.3075, 0.3585], ["Br", "2i", 0.3817, 0.8011, 0.3773]], "relaxed_in": "r²SCAN+rVV10", "starting_structure": "a calculated one from the Alexandria database"}, "ground_state": {"method": "r²SCAN+rVV10", "program": "dft", "energy_above_hull_meV_per_atom": 54, "magnetic_order": "antiferromagnetic"}, "notes_on_the_results": {"notes": ["Every transition is moved up by 0.73 eV, which makes the least direct gap 1.83 eV, as in HSE06. The band gap in HSE06 is 1.79 eV, and without phonons nothing is absorbed between the two.", "The transition across r²SCAN+rVV10's least direct gap is weak: its Kane energy 2|p|²/m is 0.01 eV, as a mean over polarisations. The first transition at that point whose mean Kane energy is 1 eV or more lies 0.81 eV higher.", "Some polarisation reaches 1 per μm at 2.01 eV, and at 2.24 eV all of them do, a spread of 0.23 eV. The first polarisation lies at 22° from c and the last nearly perpendicular to the ac plane, 76° apart. In between, the strongest absorption falls back to 1.0 per μm, at 2.06 eV.", "Up to 9 eV, the mean ε₂, smoothed by 0.1 eV, has peaks of 6.5 at 2.7 eV and 3.0 at 5.9 eV.", "Light of 589 nm lies above the direct gap, so the index there is the real part of a complex one, which we haven't tested and which can change fast with the wavelength. The mean index rises by 0.6396 from 656 to 486 nm, for an Abbe number of 2.8, which doesn't count, since the crystal absorbs at or near those wavelengths.", "Sunlight (AM1.5G) offers 19.9 mA/cm² above the band gap of 1.79 eV, of which a film 500 nm thick on a mirror, with no reflection at its front, absorbs 13.5. With only the radiative loss of a perfect absorber with that gap, a film's efficiency would be 18.4%.", "The remaining notes are on the crystal's structure and ground state.", "The crystal's relaxation began in space group C2/c with 14 atoms in the primitive cell, and didn't keep that symmetry."]}, "run_times": {"this_property": ["HSE06 single point with band energies (28 atoms, 12 k-points, bands at 7 k-points, spin-polarised): 73 s on 32 vCPUs (Intel Xeon).", "r²SCAN+rVV10 single point with independent-particle optics (28 atoms, 60 k-points, 284 bands, k·p interpolation between the k-points, spin-polarised): 5.7 min on 16 vCPUs (Intel Xeon).", "r²SCAN+rVV10 single point with independent-particle optics (28 atoms, 60 k-points, 1 k-point for the optics, 64 empty bands, spin-polarised): 2.1 min on 16 vCPUs (Intel Xeon).", "Together these used 2.7 vCPU-hours."]}}